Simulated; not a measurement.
{"material": "amorphous Ti₀.₉Al₀.₁O₁.₉₅ on GaN", "family": "amorphous insulators on GaN and silicon carbide", "design": {"channel": "GaN", "host": "Ti", "guest": "Al", "share": 0.1, "nitrogen": 0}, "what": "one periodic stack of amorphous Ti₀.₉Al₀.₁O₁.₉₅ and GaN(0001), with two interfaces", "formula": "Al4Ga120Ti34H18N120O83", "method": "Quenched from the melt with the learned potential PET-MAD, and partly relaxed in r²SCAN with the channel's inner planes held. The barriers use this stack's line-up, HSE06 edges for the channel, and dielectric-dependent PBE0 edges for the vibrating glass. The channel is two mirrored halves, whose backs are capped with hydrogen and face each other across a gap.", "check_against_measurements": {"summary": "Barriers for holes were compared with 18 photoemission values from three groups, mostly of simple oxides on GaN. A change of insulator within one group's values was 0.63 eV off, against 1.03 eV for predicting no change, but among the metal oxides alone it was hardly better than predicting no change. Barriers for electrons failed the same check (1.6 eV off, no better than no change), and oxynitrides, the interface's own dipole and the other properties are unchecked.", "properties": {"barrier for holes": {"bar": "missed, with an error in a change of 0.63 eV, where 0.5 was allowed and predicting no change gives 1.03", "least_change_taken_as_resolved": "0.65 eV"}}, "failed": {"barrier for electrons": "an error in a change of 1.63 eV, against a bar of 0.50 and 1.60 for predicting no change"}}, "known_limit": "Against 12 measured cases on GaN and SiC, ten of this method's conduction edges were within about 0.8 eV, as often high as low. MgO's was about 3 eV too low, and that of an oxide of Al and Ti 1.5 eV too high. So a change in the barrier for electrons between insulators was no better than predicting none.", "caveats": ["By our own rule, a cell is partly crystallised if its cations' strongest Bragg peak is over half a perfect crystal's. Glassy ones have 0.15 to 0.4 of it, and some lie between.", "The hybrid's gaps of these glasses can miss those of real films by about 2 eV either way. Silica's is 9.9 eV against a measured 8.9 (Afanas'ev and Stesmans, 2000), and MgO's barriers on GaN are 2.3 eV for holes and 0.1 for electrons, against a measured 1.2 and 2.8 (Supardan and colleagues, 2019)."], "why_null": "On GaN, this method put the conduction edge about 3 eV too low for MgO, and 1.5 eV too high for an oxide of Al and Ti, so it gives no barrier for electrons for insulators like those.", "against_photoemission": "This very pair wasn't compared. In the check's TiO₂ on GaN, the insulator's conduction edge over the channel's valence edge is 0.53 eV above one group's measured value, and the barrier for holes is 0.34 eV above one group's measured value. This design may miss by another amount.", "quench_ps": 13.8, "partly_crystallised": false, "strongest_bragg_peak_of_the_cations": 0.206, "barriers_ev": {"electrons": null, "holes": 0.788}, "r2scan_gap_at_one_k_point_ev": 2.375, "largest_force_left_ev_angstrom": 0.083, "structure_from_learned_potential": {"lattice_angstrom": [[9.567, 5.524, 0.0], [-9.567, 5.524, 0.0], [0.0, 0.0, 45.652]], "sites_fractional": [["Ga", 0.996, 0.5006, 0.6157], ["Ga", 0.1671, 0.8306, 0.6159], ["Ga", 0.9998, 0.0044, 0.614], ["Ga", 0.167, 0.3363, 0.6131], ["Ga", 0.3345, 0.6677, 0.6119], ["Ga", 0.3295, 0.1684, 0.6153], ["Ga", 0.4984, 0.5018, 0.6151], ["Ga", 0.6661, 0.8335, 0.613], ["Ga", 0.5013, 0.0006, 0.6126], ["Ga", 0.6658, 0.3318, 0.6142], ["Ga", 0.8268, 0.6622, 0.6139], ["Ga", 0.8307, 0.1654, 0.6158], ["N", 0.1646, 0.6644, 0.6004], ["N", 0.3315, 0.001, 0.6017], ["N", 0.1655, 0.1686, 0.5994], ["N", 0.3337, 0.5005, 0.5992], ["N", 0.5003, 0.8342, 0.5988], ["N", 0.4984, 0.3338, 0.6017], ["N", 0.6636, 0.6666, 0.5996], ["N", 0.8321, 0.0008, 0.6001], ["N", 0.6672, 0.1673, 0.5996], ["N", 0.8315, 0.4989, 0.5998], ["N", 0.9987, 0.8331, 0.6026], ["N", 0.9968, 0.3337, 0.6017], ["Ga", 0.1658, 0.666, 0.5578], ["Ga", 0.3328, 0.0001, 0.5582], ["Ga", 0.1667, 0.167, 0.5573], ["Ga", 0.3338, 0.5, 0.5571], ["Ga", 0.5004, 0.8335, 0.5568], ["Ga", 0.4999, 0.3335, 0.5583], ["Ga", 0.6659, 0.6664, 0.5574], ["Ga", 0.8332, 0.0006, 0.5577], ["Ga", 0.6674, 0.167, 0.5575], ["Ga", 0.8333, 0.4996, 0.5576], ["Ga", 0.9999, 0.8333, 0.5585], ["Ga", 0.9991, 0.3334, 0.5583], ["N", 0.0, 0.5, 0.5437], ["N", 0.1667, 0.8333, 0.5437], ["N", 0.0, 0.0, 0.5437], ["N", 0.1667, 0.3333, 0.5437], ["N", 0.3333, 0.6667, 0.5437], ["N", 0.3333, 0.1667, 0.5437], ["N", 0.5, 0.5, 0.5437], ["N", 0.6667, 0.8333, 0.5437], ["N", 0.5, 0.0, 0.5437], ["N", 0.6667, 0.3333, 0.5437], ["N", 0.8333, 0.6667, 0.5437], ["N", 0.8333, 0.1667, 0.5437], ["Ga", 0.0, 0.5, 0.5008], ["Ga", 0.1667, 0.8333, 0.5008], ["Ga", 0.0, 0.0, 0.5008], ["Ga", 0.1667, 0.3333, 0.5008], ["Ga", 0.3333, 0.6667, 0.5008], ["Ga", 0.3333, 0.1667, 0.5008], ["Ga", 0.5, 0.5, 0.5008], ["Ga", 0.6667, 0.8333, 0.5008], ["Ga", 0.5, 0.0, 0.5008], ["Ga", 0.6667, 0.3333, 0.5008], ["Ga", 0.8333, 0.6667, 0.5008], ["Ga", 0.8333, 0.1667, 0.5008], ["N", 0.1667, 0.6667, 0.4868], ["N", 0.3333, 1.0, 0.4868], ["N", 0.1667, 0.1667, 0.4868], ["N", 0.3333, 0.5, 0.4868], ["N", 0.5, 0.8333, 0.4868], ["N", 0.5, 0.3333, 0.4868], ["N", 0.6667, 0.6667, 0.4868], ["N", 0.8333, 1.0, 0.4868], ["N", 0.6667, 0.1667, 0.4868], ["N", 0.8333, 0.5, 0.4868], ["N", 0.0, 0.8333, 0.4868], ["N", 1.0, 0.3333, 0.4868], ["Ga", 0.1667, 0.6667, 0.4439], ["Ga", 0.3333, 1.0, 0.4439], ["Ga", 0.1667, 0.1667, 0.4439], ["Ga", 0.3333, 0.5, 0.4439], ["Ga", 0.5, 0.8333, 0.4439], ["Ga", 0.5, 0.3333, 0.4439], ["Ga", 0.6667, 0.6667, 0.4439], ["Ga", 0.8333, 1.0, 0.4439], ["Ga", 0.6667, 0.1667, 0.4439], ["Ga", 0.8333, 0.5, 0.4439], ["Ga", 0.0, 0.8333, 0.4439], ["Ga", 1.0, 0.3333, 0.4439], ["N", 0.0, 0.5, 0.4299], ["N", 0.1667, 0.8333, 0.4299], ["N", 0.0, 0.0, 0.4299], ["N", 0.1667, 0.3333, 0.4299], ["N", 0.3333, 0.6667, 0.4299], ["N", 0.3333, 0.1667, 0.4299], ["N", 0.5, 0.5, 0.4299], ["N", 0.6667, 0.8333, 0.4299], ["N", 0.5, 0.0, 0.4299], ["N", 0.6667, 0.3333, 0.4299], ["N", 0.8333, 0.6667, 0.4299], ["N", 0.8333, 0.1667, 0.4299], ["Ga", 0.0, 0.5, 0.387], ["Ga", 0.1667, 0.8333, 0.387], ["Ga", 0.0, 0.0, 0.387], ["Ga", 0.1667, 0.3333, 0.387], ["Ga", 0.3333, 0.6667, 0.387], ["Ga", 0.3333, 0.1667, 0.387], ["Ga", 0.5, 0.5, 0.387], ["Ga", 0.6667, 0.8333, 0.387], ["Ga", 0.5, 0.0, 0.387], ["Ga", 0.6667, 0.3333, 0.387], ["Ga", 0.8333, 0.6667, 0.387], ["Ga", 0.8333, 0.1667, 0.387], ["N", 0.1667, 0.6667, 0.373], ["N", 0.3333, 1.0, 0.373], ["N", 0.1667, 0.1667, 0.373], ["N", 0.3333, 0.5, 0.373], ["N", 0.5, 0.8333, 0.373], ["N", 0.5, 0.3333, 0.373], ["N", 0.6667, 0.6667, 0.373], ["N", 0.8333, 1.0, 0.373], ["N", 0.6667, 0.1667, 0.373], ["N", 0.8333, 0.5, 0.373], ["N", 0.0, 0.8333, 0.373], ["N", 1.0, 0.3333, 0.373], ["H", 0.3333, 1.0, 0.3507], ["H", 0.1667, 0.1667, 0.3507], ["H", 0.3333, 0.5, 0.3507], ["H", 0.5, 0.8333, 0.3507], ["H", 0.6667, 0.6667, 0.3507], ["H", 0.6667, 0.1667, 0.3507], ["H", 0.8333, 0.5, 0.3507], ["H", 0.0, 0.8333, 0.3507], ["H", 1.0, 0.3333, 0.3507], ["Ga", 0.9966, 0.4988, 0.9998], ["Ga", 0.1653, 0.8342, 0.9986], ["Ga", 0.9989, 0.004, 0.0026], ["Ga", 0.1626, 0.3288, 0.9989], ["Ga", 0.326, 0.6585, 0.9988], ["Ga", 0.3324, 0.1661, 0.0017], ["Ga", 0.4955, 0.5001, 0.9986], ["Ga", 0.6645, 0.8328, 0.0029], ["Ga", 0.496, 0.9994, 0.0003], ["Ga", 0.6639, 0.3357, 0.0016], ["Ga", 0.8313, 0.6679, 0.0011], ["Ga", 0.8255, 0.1661, 0.9991], ["N", 0.1633, 0.6664, 0.0131], ["N", 0.3315, 0.9978, 0.0147], ["N", 0.1668, 0.1673, 0.015], ["N", 0.3287, 0.4951, 0.0141], ["N", 0.4931, 0.8296, 0.0131], ["N", 0.4975, 0.3363, 0.014], ["N", 0.6622, 0.6645, 0.0145], ["N", 0.8297, 0.003, 0.0153], ["N", 0.6608, 0.1664, 0.0147], ["N", 0.8316, 0.5019, 0.0143], ["N", 1.0, 0.8348, 0.0141], ["N", 0.9953, 0.3299, 0.0129], ["Ga", 0.1666, 0.6669, 0.0562], ["Ga", 0.3331, 0.9993, 0.057], ["Ga", 0.1671, 0.1675, 0.0573], ["Ga", 0.333, 0.4991, 0.0564], ["Ga", 0.4982, 0.8325, 0.0566], ["Ga", 0.4998, 0.3343, 0.0568], ["Ga", 0.6657, 0.6655, 0.0571], ["Ga", 0.8331, 0.0012, 0.0574], ["Ga", 0.6661, 0.1664, 0.0571], ["Ga", 0.8336, 0.5004, 0.057], ["Ga", 0.0008, 0.8335, 0.0569], ["Ga", 0.9996, 0.3326, 0.0562], ["N", 0.0, 0.5, 0.0709], ["N", 0.1667, 0.8333, 0.0709], ["N", 0.0, 0.0, 0.0709], ["N", 0.1667, 0.3333, 0.0709], ["N", 0.3333, 0.6667, 0.0709], ["N", 0.3333, 0.1667, 0.0709], ["N", 0.5, 0.5, 0.0709], ["N", 0.6667, 0.8333, 0.0709], ["N", 0.5, 0.0, 0.0709], ["N", 0.6667, 0.3333, 0.0709], ["N", 0.8333, 0.6667, 0.0709], ["N", 0.8333, 0.1667, 0.0709], ["Ga", 0.0, 0.5, 0.1138], ["Ga", 0.1667, 0.8333, 0.1138], ["Ga", 0.0, 0.0, 0.1138], ["Ga", 0.1667, 0.3333, 0.1138], ["Ga", 0.3333, 0.6667, 0.1138], ["Ga", 0.3333, 0.1667, 0.1138], ["Ga", 0.5, 0.5, 0.1138], ["Ga", 0.6667, 0.8333, 0.1138], ["Ga", 0.5, 0.0, 0.1138], ["Ga", 0.6667, 0.3333, 0.1138], ["Ga", 0.8333, 0.6667, 0.1138], ["Ga", 0.8333, 0.1667, 0.1138], ["N", 0.1667, 0.6667, 0.1278], ["N", 0.3333, 1.0, 0.1278], ["N", 0.1667, 0.1667, 0.1278], ["N", 0.3333, 0.5, 0.1278], ["N", 0.5, 0.8333, 0.1278], ["N", 0.5, 0.3333, 0.1278], ["N", 0.6667, 0.6667, 0.1278], ["N", 0.8333, 1.0, 0.1278], ["N", 0.6667, 0.1667, 0.1278], ["N", 0.8333, 0.5, 0.1278], ["N", 0.0, 0.8333, 0.1278], ["N", 1.0, 0.3333, 0.1278], ["Ga", 0.1667, 0.6667, 0.1707], ["Ga", 0.3333, 1.0, 0.1707], ["Ga", 0.1667, 0.1667, 0.1707], ["Ga", 0.3333, 0.5, 0.1707], ["Ga", 0.5, 0.8333, 0.1707], ["Ga", 0.5, 0.3333, 0.1707], ["Ga", 0.6667, 0.6667, 0.1707], ["Ga", 0.8333, 1.0, 0.1707], ["Ga", 0.6667, 0.1667, 0.1707], ["Ga", 0.8333, 0.5, 0.1707], ["Ga", 0.0, 0.8333, 0.1707], ["Ga", 1.0, 0.3333, 0.1707], ["N", 0.0, 0.5, 0.1847], ["N", 0.1667, 0.8333, 0.1847], ["N", 0.0, 0.0, 0.1847], ["N", 0.1667, 0.3333, 0.1847], ["N", 0.3333, 0.6667, 0.1847], ["N", 0.3333, 0.1667, 0.1847], ["N", 0.5, 0.5, 0.1847], ["N", 0.6667, 0.8333, 0.1847], ["N", 0.5, 0.0, 0.1847], ["N", 0.6667, 0.3333, 0.1847], ["N", 0.8333, 0.6667, 0.1847], ["N", 0.8333, 0.1667, 0.1847], ["Ga", 0.0, 0.5, 0.2276], ["Ga", 0.1667, 0.8333, 0.2276], ["Ga", 0.0, 0.0, 0.2276], ["Ga", 0.1667, 0.3333, 0.2276], ["Ga", 0.3333, 0.6667, 0.2276], ["Ga", 0.3333, 0.1667, 0.2276], ["Ga", 0.5, 0.5, 0.2276], ["Ga", 0.6667, 0.8333, 0.2276], ["Ga", 0.5, 0.0, 0.2276], ["Ga", 0.6667, 0.3333, 0.2276], ["Ga", 0.8333, 0.6667, 0.2276], ["Ga", 0.8333, 0.1667, 0.2276], ["N", 0.1667, 0.6667, 0.2416], ["N", 0.3333, 1.0, 0.2416], ["N", 0.1667, 0.1667, 0.2416], ["N", 0.3333, 0.5, 0.2416], ["N", 0.5, 0.8333, 0.2416], ["N", 0.5, 0.3333, 0.2416], ["N", 0.6667, 0.6667, 0.2416], ["N", 0.8333, 1.0, 0.2416], ["N", 0.6667, 0.1667, 0.2416], ["N", 0.8333, 0.5, 0.2416], ["N", 0.0, 0.8333, 0.2416], ["N", 1.0, 0.3333, 0.2416], ["H", 0.3333, 1.0, 0.2639], ["H", 0.1667, 0.1667, 0.2639], ["H", 0.3333, 0.5, 0.2639], ["H", 0.5, 0.8333, 0.2639], ["H", 0.6667, 0.6667, 0.2639], ["H", 0.6667, 0.1667, 0.2639], ["H", 0.8333, 0.5, 0.2639], ["H", 0.0, 0.8333, 0.2639], ["H", 1.0, 0.3333, 0.2639], ["Ti", 0.5564, 0.0089, 0.7317], ["Ti", 0.9835, 0.708, 0.8319], ["Ti", 0.1046, 0.1398, 0.929], ["O", 0.5022, 0.9988, 0.9573], ["O", 0.4974, 0.1548, 0.9148], ["Ti", 0.3354, 0.6835, 0.734], ["O", 0.1179, 0.4886, 0.8087], ["O", 0.7195, 0.1394, 0.8514], ["Ti", 0.112, 0.6636, 0.6815], ["O", 0.6801, 0.0009, 0.9082], ["O", 0.193, 0.3657, 0.6531], ["O", 0.5036, 0.6742, 0.6972], ["O", 0.9783, 0.9164, 0.9158], ["O", 0.2652, 0.2971, 0.9125], ["Ti", 0.1838, 0.3496, 0.7398], ["O", 0.7661, 0.1458, 0.9597], ["O", 0.2447, 0.698, 0.7635], ["O", 0.212, 0.5763, 0.699], ["O", 0.2646, 0.3396, 0.7026], ["O", 0.3985, 0.8476, 0.7031], ["O", 0.6821, 0.8563, 0.9623], ["Ti", 0.1447, 0.407, 0.8436], ["O", 0.0784, 0.2346, 0.8244], ["O", 0.9769, 0.3075, 0.8637], ["O", 0.3615, 0.6804, 0.6523], ["O", 0.1864, 0.2367, 0.7659], ["O", 0.2913, 0.1696, 0.6547], ["O", 0.3901, 0.2321, 0.8606], ["O", 0.4522, 0.6485, 0.8106], ["O", 0.8317, 0.0025, 0.863], ["O", 0.0468, 0.6616, 0.7951], ["Ti", 0.8486, 0.0176, 0.6813], ["Ti", 0.7845, 0.4814, 0.6798], ["O", 0.981, 0.5231, 0.6559], ["Ti", 0.6565, 0.6588, 0.6808], ["O", 0.8389, 0.4395, 0.7654], ["Ti", 0.8427, 0.8463, 0.9436], ["Ti", 0.5557, 0.8113, 0.7899], ["O", 0.4167, 0.858, 0.8067], ["Ti", 0.321, 0.8161, 0.8661], ["O", 0.8666, 0.2639, 0.8027], ["Ti", 0.3991, 0.2496, 0.8981], ["O", 0.5202, 0.1578, 0.811], ["O", 0.6767, 0.3134, 0.6541], ["O", 0.406, 0.0011, 0.8534], ["Al", 0.668, 0.1632, 0.675], ["O", 0.5108, 0.8379, 0.751], ["Al", 0.3657, 0.1191, 0.8316], ["O", 0.9826, 0.0187, 0.9628], ["O", 0.5579, 0.4243, 0.9041], ["O", 0.9639, 0.8386, 0.7492], ["Al", 0.1257, 0.1446, 0.7989], ["O", 0.6266, 0.6914, 0.859], ["O", 0.8771, 0.7604, 0.8125], ["Ti", 0.8411, 0.3168, 0.7402], ["Al", 0.6469, 0.9755, 0.9457], ["Ti", 0.4392, 0.6202, 0.8502], ["O", 0.7062, 0.7605, 0.9128], ["Ti", 0.8661, 0.1304, 0.8233], ["O", 0.163, 0.0254, 0.7033], ["Ti", 0.6792, 0.8525, 0.8789], ["O", 0.6658, 0.5213, 0.7005], ["O", 0.315, 0.4309, 0.8509], ["O", 0.9859, 0.1302, 0.7033], ["O", 0.0018, 0.0481, 0.6535], ["O", 0.1591, 0.3073, 0.9586], ["Ti", 0.3228, 0.9884, 0.7087], ["Ti", 0.0719, 0.8261, 0.9017], ["Ti", 0.2653, 0.4746, 0.9335], ["O", 0.3289, 0.5251, 0.7467], ["O", 0.0125, 0.8132, 0.866], ["Ti", 0.5562, 0.0373, 0.8274], ["O", 0.1778, 0.8063, 0.6556], ["O", 0.6826, 0.9772, 0.8084], ["O", 0.663, 0.3404, 0.961], ["O", 0.6729, 0.9985, 0.6985], ["O", 0.4923, 0.513, 0.9583], ["Ti", 0.1633, 0.1678, 0.6789], ["O", 0.2181, 0.0718, 0.8121], ["O", 0.2622, 0.6251, 0.8519], ["O", 0.6875, 0.7734, 0.7737], ["O", 0.1914, 0.8596, 0.9586], ["O", 0.7662, 0.6098, 0.652], ["O", 0.8101, 0.3052, 0.9099], ["O", 0.6685, 0.8292, 0.6542], ["O", 0.8291, 0.6989, 0.9611], ["Ti", 0.3249, 0.505, 0.6768], ["O", 0.1854, 0.7843, 0.8359], ["Ti", 0.9298, 0.4614, 0.8008], ["O", 0.9376, 0.0304, 0.7942], ["Ti", 0.3279, 0.01, 0.9392], ["O", 0.702, 0.1411, 0.7506], ["O", 0.9766, 0.1571, 0.9104], ["Ti", 0.2282, 0.6925, 0.805], ["O", 0.9747, 0.6393, 0.9105], ["O", 0.1603, 0.8052, 0.7129], ["O", 0.13, 0.4805, 0.9119], ["O", 0.5329, 0.9942, 0.6521], ["O", 0.3386, 0.1455, 0.9621], ["Ti", 0.0011, 0.8335, 0.7125], ["Ti", 0.8383, 0.1642, 0.8855], ["O", 0.8799, 0.5162, 0.834], ["Ti", 0.6601, 0.2205, 0.9365], ["O", 0.2559, 0.8365, 0.9004], ["Ti", 0.5637, 0.5702, 0.9219], ["O", 0.5004, 0.8235, 0.8658], ["O", 0.3862, 0.0067, 0.7439], ["O", 0.8123, 0.1485, 0.6562], ["O", 0.8365, 0.8301, 0.6941], ["O", 0.4856, 0.5206, 0.6555], ["O", 0.0176, 0.3491, 0.7417], ["O", 0.9722, 0.483, 0.9604], ["O", 0.2992, 0.6072, 0.9601], ["O", 0.7872, 0.3268, 0.7018], ["Ti", 0.5089, 0.8363, 0.6732], ["O", 0.4189, 0.5784, 0.9064], ["Ti", 0.866, 0.8496, 0.7813], ["Ti", 0.9728, 0.4827, 0.9223], ["O", 0.2266, 0.0522, 0.9113], ["O", 0.5156, 0.1126, 0.6991], ["O", 0.938, 0.6395, 0.6981]]}, "structure_after_r2scan": {"lattice_angstrom": [[9.567, 5.524, 0.0], [-9.567, 5.524, 0.0], [0.0, 0.0, 45.652]], "sites_fractional": [["Ga", 0.9991, 0.5013, 0.616], ["Ga", 0.1695, 0.8307, 0.6159], ["Ga", 0.0025, 0.0045, 0.6138], ["Ga", 0.169, 0.337, 0.6129], ["Ga", 0.3373, 0.6684, 0.612], ["Ga", 0.3317, 0.1683, 0.6152], ["Ga", 0.5008, 0.5021, 0.6151], ["Ga", 0.6693, 0.8339, 0.6131], ["Ga", 0.504, 0.001, 0.6128], ["Ga", 0.6687, 0.332, 0.6144], ["Ga", 0.8294, 0.6622, 0.6139], ["Ga", 0.8337, 0.1658, 0.6156], ["N", 0.1671, 0.6648, 0.6005], ["N", 0.3339, 0.0009, 0.6017], ["N", 0.1679, 0.1695, 0.5995], ["N", 0.3366, 0.5015, 0.5992], ["N", 0.5034, 0.8349, 0.5989], ["N", 0.5012, 0.3342, 0.6018], ["N", 0.6662, 0.6665, 0.5997], ["N", 0.835, 0.0012, 0.6001], ["N", 0.6696, 0.1677, 0.5997], ["N", 0.8341, 0.499, 0.6001], ["N", 0.0011, 0.833, 0.6026], ["N", 0.9992, 0.3347, 0.6015], ["Ga", 0.166, 0.666, 0.5578], ["Ga", 0.3332, 0.0002, 0.5583], ["Ga", 0.167, 0.1672, 0.5573], ["Ga", 0.3342, 0.5002, 0.5571], ["Ga", 0.5008, 0.8337, 0.5569], ["Ga", 0.5003, 0.3337, 0.5584], ["Ga", 0.6662, 0.6664, 0.5575], ["Ga", 0.8334, 0.0006, 0.5576], ["Ga", 0.6676, 0.1671, 0.5575], ["Ga", 0.8336, 0.4996, 0.5578], ["Ga", 0.0002, 0.8332, 0.5585], ["Ga", 0.9994, 0.3337, 0.5583], ["N", 0.0, 0.5, 0.5437], ["N", 0.1667, 0.8333, 0.5437], ["N", 0.0, 0.0, 0.5437], ["N", 0.1667, 0.3333, 0.5437], ["N", 0.3333, 0.6667, 0.5437], ["N", 0.3333, 0.1667, 0.5437], ["N", 0.5, 0.5, 0.5437], ["N", 0.6667, 0.8333, 0.5437], ["N", 0.5, 0.0, 0.5437], ["N", 0.6667, 0.3333, 0.5437], ["N", 0.8333, 0.6667, 0.5437], ["N", 0.8333, 0.1667, 0.5437], ["Ga", 0.0, 0.5, 0.5008], ["Ga", 0.1667, 0.8333, 0.5008], ["Ga", 0.0, 0.0, 0.5008], ["Ga", 0.1667, 0.3333, 0.5008], ["Ga", 0.3333, 0.6667, 0.5008], ["Ga", 0.3333, 0.1667, 0.5008], ["Ga", 0.5, 0.5, 0.5008], ["Ga", 0.6667, 0.8333, 0.5008], ["Ga", 0.5, 0.0, 0.5008], ["Ga", 0.6667, 0.3333, 0.5008], ["Ga", 0.8333, 0.6667, 0.5008], ["Ga", 0.8333, 0.1667, 0.5008], ["N", 0.1667, 0.6667, 0.4868], ["N", 0.3333, 1.0, 0.4868], ["N", 0.1667, 0.1667, 0.4868], ["N", 0.3333, 0.5, 0.4868], ["N", 0.5, 0.8333, 0.4868], ["N", 0.5, 0.3333, 0.4868], ["N", 0.6667, 0.6667, 0.4868], ["N", 0.8333, 1.0, 0.4868], ["N", 0.6667, 0.1667, 0.4868], ["N", 0.8333, 0.5, 0.4868], ["N", 0.0, 0.8333, 0.4868], ["N", 1.0, 0.3333, 0.4868], ["Ga", 0.1667, 0.6667, 0.4439], ["Ga", 0.3333, 1.0, 0.4439], ["Ga", 0.1667, 0.1667, 0.4439], ["Ga", 0.3333, 0.5, 0.4439], ["Ga", 0.5, 0.8333, 0.4439], ["Ga", 0.5, 0.3333, 0.4439], ["Ga", 0.6667, 0.6667, 0.4439], ["Ga", 0.8333, 1.0, 0.4439], ["Ga", 0.6667, 0.1667, 0.4439], ["Ga", 0.8333, 0.5, 0.4439], ["Ga", 0.0, 0.8333, 0.4439], ["Ga", 1.0, 0.3333, 0.4439], ["N", 0.0, 0.5, 0.4299], ["N", 0.1667, 0.8333, 0.4299], ["N", 0.0, 0.0, 0.4299], ["N", 0.1667, 0.3333, 0.4299], ["N", 0.3333, 0.6667, 0.4299], ["N", 0.3333, 0.1667, 0.4299], ["N", 0.5, 0.5, 0.4299], ["N", 0.6667, 0.8333, 0.4299], ["N", 0.5, 0.0, 0.4299], ["N", 0.6667, 0.3333, 0.4299], ["N", 0.8333, 0.6667, 0.4299], ["N", 0.8333, 0.1667, 0.4299], ["Ga", 0.0, 0.5, 0.387], ["Ga", 0.1667, 0.8333, 0.387], ["Ga", 0.0, 0.0, 0.387], ["Ga", 0.1667, 0.3333, 0.387], ["Ga", 0.3333, 0.6667, 0.387], ["Ga", 0.3333, 0.1667, 0.387], ["Ga", 0.5, 0.5, 0.387], ["Ga", 0.6667, 0.8333, 0.387], ["Ga", 0.5, 0.0, 0.387], ["Ga", 0.6667, 0.3333, 0.387], ["Ga", 0.8333, 0.6667, 0.387], ["Ga", 0.8333, 0.1667, 0.387], ["N", 0.1667, 0.6667, 0.373], ["N", 0.3333, 1.0, 0.373], ["N", 0.1667, 0.1667, 0.373], ["N", 0.3333, 0.5, 0.373], ["N", 0.5, 0.8333, 0.373], ["N", 0.5, 0.3333, 0.373], ["N", 0.6667, 0.6667, 0.373], ["N", 0.8333, 1.0, 0.373], ["N", 0.6667, 0.1667, 0.373], ["N", 0.8333, 0.5, 0.373], ["N", 0.0, 0.8333, 0.373], ["N", 1.0, 0.3333, 0.373], ["H", 0.3333, 1.0, 0.3507], ["H", 0.1667, 0.1667, 0.3507], ["H", 0.3333, 0.5, 0.3507], ["H", 0.5, 0.8333, 0.3507], ["H", 0.6667, 0.6667, 0.3507], ["H", 0.6667, 0.1667, 0.3507], ["H", 0.8333, 0.5, 0.3507], ["H", 0.0, 0.8333, 0.3507], ["H", 1.0, 0.3333, 0.3507], ["Ga", 0.9995, 0.4999, 0.9999], ["Ga", 0.168, 0.8349, 0.9989], ["Ga", 0.0014, 0.0046, 0.0024], ["Ga", 0.1662, 0.3293, 0.999], ["Ga", 0.3295, 0.6596, 0.9989], ["Ga", 0.3357, 0.1661, 0.0016], ["Ga", 0.4977, 0.5004, 0.999], ["Ga", 0.6676, 0.8333, 0.0021], ["Ga", 0.4979, 0.9974, 0.0005], ["Ga", 0.6661, 0.3365, 0.0016], ["Ga", 0.8332, 0.6681, 0.0005], ["Ga", 0.8278, 0.1671, 0.9994], ["N", 0.1664, 0.6671, 0.0132], ["N", 0.3341, 0.9976, 0.015], ["N", 0.1698, 0.1672, 0.0149], ["N", 0.3309, 0.4956, 0.0144], ["N", 0.4969, 0.8292, 0.0134], ["N", 0.5001, 0.3367, 0.0143], ["N", 0.6652, 0.6656, 0.0142], ["N", 0.8324, 0.0039, 0.015], ["N", 0.6626, 0.1667, 0.0146], ["N", 0.8345, 0.503, 0.0143], ["N", 0.0014, 0.8347, 0.0139], ["N", 0.9982, 0.3307, 0.0129], ["Ga", 0.167, 0.6671, 0.0562], ["Ga", 0.3334, 0.9993, 0.0571], ["Ga", 0.1675, 0.1676, 0.0572], ["Ga", 0.3331, 0.4992, 0.0565], ["Ga", 0.4988, 0.8324, 0.0566], ["Ga", 0.4999, 0.3343, 0.0569], ["Ga", 0.6661, 0.6658, 0.0569], ["Ga", 0.8333, 0.0012, 0.0573], ["Ga", 0.6661, 0.1664, 0.057], ["Ga", 0.8339, 0.5008, 0.0569], ["Ga", 0.0008, 0.8333, 0.0567], ["Ga", 1.0, 0.3327, 0.0562], ["N", 0.0, 0.5, 0.0709], ["N", 0.1667, 0.8333, 0.0709], ["N", 0.0, 0.0, 0.0709], ["N", 0.1667, 0.3333, 0.0709], ["N", 0.3333, 0.6667, 0.0709], ["N", 0.3333, 0.1667, 0.0709], ["N", 0.5, 0.5, 0.0709], ["N", 0.6667, 0.8333, 0.0709], ["N", 0.5, 0.0, 0.0709], ["N", 0.6667, 0.3333, 0.0709], ["N", 0.8333, 0.6667, 0.0709], ["N", 0.8333, 0.1667, 0.0709], ["Ga", 0.0, 0.5, 0.1138], ["Ga", 0.1667, 0.8333, 0.1138], ["Ga", 0.0, 0.0, 0.1138], ["Ga", 0.1667, 0.3333, 0.1138], ["Ga", 0.3333, 0.6667, 0.1138], ["Ga", 0.3333, 0.1667, 0.1138], ["Ga", 0.5, 0.5, 0.1138], ["Ga", 0.6667, 0.8333, 0.1138], ["Ga", 0.5, 0.0, 0.1138], ["Ga", 0.6667, 0.3333, 0.1138], ["Ga", 0.8333, 0.6667, 0.1138], ["Ga", 0.8333, 0.1667, 0.1138], ["N", 0.1667, 0.6667, 0.1278], ["N", 0.3333, 1.0, 0.1278], ["N", 0.1667, 0.1667, 0.1278], ["N", 0.3333, 0.5, 0.1278], ["N", 0.5, 0.8333, 0.1278], ["N", 0.5, 0.3333, 0.1278], ["N", 0.6667, 0.6667, 0.1278], ["N", 0.8333, 1.0, 0.1278], ["N", 0.6667, 0.1667, 0.1278], ["N", 0.8333, 0.5, 0.1278], ["N", 0.0, 0.8333, 0.1278], ["N", 1.0, 0.3333, 0.1278], ["Ga", 0.1667, 0.6667, 0.1707], ["Ga", 0.3333, 1.0, 0.1707], ["Ga", 0.1667, 0.1667, 0.1707], ["Ga", 0.3333, 0.5, 0.1707], ["Ga", 0.5, 0.8333, 0.1707], ["Ga", 0.5, 0.3333, 0.1707], ["Ga", 0.6667, 0.6667, 0.1707], ["Ga", 0.8333, 1.0, 0.1707], ["Ga", 0.6667, 0.1667, 0.1707], ["Ga", 0.8333, 0.5, 0.1707], ["Ga", 0.0, 0.8333, 0.1707], ["Ga", 1.0, 0.3333, 0.1707], ["N", 0.0, 0.5, 0.1847], ["N", 0.1667, 0.8333, 0.1847], ["N", 0.0, 0.0, 0.1847], ["N", 0.1667, 0.3333, 0.1847], ["N", 0.3333, 0.6667, 0.1847], ["N", 0.3333, 0.1667, 0.1847], ["N", 0.5, 0.5, 0.1847], ["N", 0.6667, 0.8333, 0.1847], ["N", 0.5, 0.0, 0.1847], ["N", 0.6667, 0.3333, 0.1847], ["N", 0.8333, 0.6667, 0.1847], ["N", 0.8333, 0.1667, 0.1847], ["Ga", 0.0, 0.5, 0.2276], ["Ga", 0.1667, 0.8333, 0.2276], ["Ga", 0.0, 0.0, 0.2276], ["Ga", 0.1667, 0.3333, 0.2276], ["Ga", 0.3333, 0.6667, 0.2276], ["Ga", 0.3333, 0.1667, 0.2276], ["Ga", 0.5, 0.5, 0.2276], ["Ga", 0.6667, 0.8333, 0.2276], ["Ga", 0.5, 0.0, 0.2276], ["Ga", 0.6667, 0.3333, 0.2276], ["Ga", 0.8333, 0.6667, 0.2276], ["Ga", 0.8333, 0.1667, 0.2276], ["N", 0.1667, 0.6667, 0.2416], ["N", 0.3333, 1.0, 0.2416], ["N", 0.1667, 0.1667, 0.2416], ["N", 0.3333, 0.5, 0.2416], ["N", 0.5, 0.8333, 0.2416], ["N", 0.5, 0.3333, 0.2416], ["N", 0.6667, 0.6667, 0.2416], ["N", 0.8333, 1.0, 0.2416], ["N", 0.6667, 0.1667, 0.2416], ["N", 0.8333, 0.5, 0.2416], ["N", 0.0, 0.8333, 0.2416], ["N", 1.0, 0.3333, 0.2416], ["H", 0.3333, 1.0, 0.2639], ["H", 0.1667, 0.1667, 0.2639], ["H", 0.3333, 0.5, 0.2639], ["H", 0.5, 0.8333, 0.2639], ["H", 0.6667, 0.6667, 0.2639], ["H", 0.6667, 0.1667, 0.2639], ["H", 0.8333, 0.5, 0.2639], ["H", 0.0, 0.8333, 0.2639], ["H", 1.0, 0.3333, 0.2639], ["Ti", 0.5725, 0.0151, 0.7317], ["Ti", 0.0251, 0.7195, 0.8304], ["Ti", 0.1205, 0.144, 0.9294], ["O", 0.5032, 0.9856, 0.9583], ["O", 0.5153, 0.1572, 0.9161], ["Ti", 0.3679, 0.6839, 0.7317], ["O", 0.1547, 0.5068, 0.8102], ["O", 0.7394, 0.1513, 0.8531], ["Ti", 0.1229, 0.6663, 0.6817], ["O", 0.6994, 0.0068, 0.9081], ["O", 0.1961, 0.3707, 0.6526], ["O", 0.5118, 0.6772, 0.6976], ["O", 0.9921, 0.9159, 0.9149], ["O", 0.2824, 0.3014, 0.9131], ["Ti", 0.2021, 0.3486, 0.7399], ["O", 0.77, 0.1508, 0.9596], ["O", 0.2713, 0.7035, 0.7598], ["O", 0.2271, 0.5783, 0.6989], ["O", 0.2712, 0.3359, 0.7017], ["O", 0.4113, 0.8506, 0.7034], ["O", 0.6927, 0.8614, 0.9617], ["Ti", 0.1723, 0.4181, 0.844], ["O", 0.1045, 0.2423, 0.8242], ["O", 0.9992, 0.3066, 0.863], ["O", 0.3688, 0.6845, 0.6521], ["O", 0.2044, 0.2329, 0.7655], ["O", 0.2968, 0.1708, 0.6546], ["O", 0.4042, 0.2349, 0.8625], ["O", 0.4431, 0.6738, 0.8107], ["O", 0.8531, 0.0113, 0.8624], ["O", 0.08, 0.6755, 0.7932], ["Ti", 0.8549, 0.0148, 0.6806], ["Ti", 0.7951, 0.4801, 0.6801], ["O", 0.9879, 0.5236, 0.6564], ["Ti", 0.6658, 0.6569, 0.6806], ["O", 0.8673, 0.4466, 0.7651], ["Ti", 0.8554, 0.8514, 0.9425], ["Ti", 0.5791, 0.8324, 0.7899], ["O", 0.4444, 0.8916, 0.8014], ["Ti", 0.3427, 0.817, 0.8684], ["O", 0.8963, 0.2778, 0.8042], ["Ti", 0.4158, 0.2526, 0.8999], ["O", 0.5465, 0.18, 0.8138], ["O", 0.685, 0.3141, 0.6544], ["O", 0.4226, 0.0029, 0.8528], ["Al", 0.6769, 0.1629, 0.6749], ["O", 0.5405, 0.8449, 0.7497], ["Al", 0.3849, 0.1262, 0.833], ["O", 0.9936, 0.0197, 0.9625], ["O", 0.5774, 0.4263, 0.9064], ["O", 0.9731, 0.84, 0.7492], ["Al", 0.1469, 0.1469, 0.7992], ["O", 0.6449, 0.7044, 0.8565], ["O", 0.9089, 0.7686, 0.8134], ["Ti", 0.8608, 0.321, 0.74], ["Al", 0.6544, 0.9795, 0.9451], ["Ti", 0.4548, 0.6283, 0.8504], ["O", 0.7199, 0.7644, 0.9116], ["Ti", 0.897, 0.1431, 0.8246], ["O", 0.1723, 0.0243, 0.7036], ["Ti", 0.7002, 0.8618, 0.8782], ["O", 0.6744, 0.5209, 0.7005], ["O", 0.3462, 0.4403, 0.8463], ["O", 0.9919, 0.1254, 0.703], ["O", 0.0072, 0.044, 0.6534], ["O", 0.1753, 0.3095, 0.9591], ["Ti", 0.3338, 0.9877, 0.71], ["Ti", 0.0989, 0.8382, 0.9016], ["Ti", 0.2861, 0.4784, 0.9346], ["O", 0.3492, 0.5217, 0.7462], ["O", 0.0639, 0.8312, 0.8645], ["Ti", 0.5796, 0.0542, 0.8281], ["O", 0.1823, 0.8072, 0.6556], ["O", 0.7058, 0.9929, 0.8094], ["O", 0.6752, 0.3501, 0.9613], ["O", 0.6833, 0.0021, 0.698], ["O", 0.496, 0.5115, 0.9586], ["Ti", 0.168, 0.1613, 0.6795], ["O", 0.2379, 0.0734, 0.8128], ["O", 0.2817, 0.6158, 0.8621], ["O", 0.7021, 0.7725, 0.7792], ["O", 0.1987, 0.8631, 0.9591], ["O", 0.775, 0.6124, 0.6524], ["O", 0.8327, 0.3179, 0.9095], ["O", 0.6767, 0.8312, 0.6541], ["O", 0.829, 0.6989, 0.9604], ["Ti", 0.3282, 0.5011, 0.6762], ["O", 0.2225, 0.774, 0.8353], ["Ti", 0.9666, 0.4743, 0.8001], ["O", 0.958, 0.0342, 0.7956], ["Ti", 0.3431, 0.0091, 0.9403], ["O", 0.7181, 0.147, 0.7509], ["O", 0.9919, 0.1611, 0.9111], ["Ti", 0.272, 0.7136, 0.8004], ["O", 0.0024, 0.6508, 0.91], ["O", 0.1699, 0.8055, 0.7129], ["O", 0.1463, 0.4782, 0.9131], ["O", 0.539, 0.9956, 0.6522], ["O", 0.3551, 0.1489, 0.9625], ["Ti", 0.0081, 0.8322, 0.7125], ["Ti", 0.8565, 0.1742, 0.8858], ["O", 0.9198, 0.5295, 0.8336], ["Ti", 0.6826, 0.2381, 0.9361], ["O", 0.2858, 0.8508, 0.9027], ["Ti", 0.5821, 0.5738, 0.9233], ["O", 0.5223, 0.8367, 0.8655], ["O", 0.3989, 0.0056, 0.745], ["O", 0.8201, 0.1491, 0.6559], ["O", 0.8421, 0.8275, 0.6943], ["O", 0.4919, 0.5223, 0.6555], ["O", 0.0357, 0.3479, 0.742], ["O", 0.9834, 0.4872, 0.9604], ["O", 0.3116, 0.6119, 0.9602], ["O", 0.7998, 0.3294, 0.7018], ["Ti", 0.5166, 0.8369, 0.6728], ["O", 0.4393, 0.5802, 0.9067], ["Ti", 0.8843, 0.8524, 0.7832], ["Ti", 0.996, 0.4923, 0.9223], ["O", 0.2428, 0.0566, 0.9125], ["O", 0.5269, 0.1142, 0.6996], ["O", 0.9479, 0.6393, 0.6986]]}, "definitions": "The barrier for holes is the channel's valence edge less the insulator's, and that for electrons is the insulator's conduction edge less the channel's. By our own rule, the glass's valence edge passes over one filled level for every 20 anions, which in oxides usually puts it 0.2 to 0.7 eV under the highest, and with nitrogen can put it further. Its conduction edge passes over up to as many empty levels that are spread over fewer than ten atoms.", "run_times": ["r²SCAN and HSE06 on the channel's crystal (4 atoms): 11 s on 16 vCPUs (Intel Xeon).", "melt, quench and vibrations of the glass with PET-MAD, 6 runs (106 atoms): 2,330 to 3,290 s each on 4 vCPUs (AMD EPYC).", "r²SCAN relaxation of the glass in the DFT code, 6 runs (106 atoms): 191 to 702 s each on 16 vCPUs (AMD EPYC, Intel Xeon).", "levels of the glass in the DFT code, once with HSE06 and twice with dielectric-dependent PBE0, 6 runs (106 atoms): 245 to 395 s each on 16 vCPUs (AMD EPYC).", "melt and quench of the insulator on the channel with PET-MAD, 10 runs (289 atoms): 728 to 3,036 s each on 16 vCPUs (AMD EPYC, Intel Xeon).", "r²SCAN relaxation of the stack in the DFT code, 10 runs (379 atoms): 353 to 737 s each on 16 vCPUs (AMD EPYC, Intel Xeon)."]}